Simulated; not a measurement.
{"formula": "Dy3Ni19B10", "space_group": "C2/m", "property": "electric field gradients and quadrupole couplings", "method": {"name": "r²SCAN", "program": "our DFT code", "known_error": "In our tests on 74 crystals, 83 quadrupole couplings of various elements lay typically 10% from the measured ones, and within 25% four times in five, though small ones can be far off."}, "notes": ["The gradients are for atoms at rest. Vzz is the tensor's principal value of largest size. A coupling is the size of eQVzz/h, for the isotope's tabulated quadrupole moment Q (Stone, IAEA, INDC(NDS)-0833, 2021). A site's number counts its element's sites in the structure's order.", "In our tests on five metals of lanthanides with 4f in the core, each relaxed in both codes, our DFT code's and VASP's gradients at atoms other than the lanthanide and Pt differed by up to a quarter, and small ones and their asymmetries by more.", "Any hyperfine field from the 4f moments of Dy is left out.", "The remaining notes are on the crystal's structure and ground state.", "Dy is calculated as trivalent, with its 4f electrons held in the core, so their moment and levels are left out. Its PAW file is pslibrary's, regenerated with an added f projector that was set by agreement with VASP."], "caution": "Some of these results are doubtful; see the notes after them.", "values": {"sites": {"Dy1": {"Vzz_1e21_V_per_m2": null}, "Dy2": {"Vzz_1e21_V_per_m2": null}, "Ni1": {"Vzz_1e21_V_per_m2": -2.59, "asymmetry": 0.65, "isotope": "61Ni", "quadrupole_coupling_size_MHz": 10.1, "highest_NQR_line_MHz": 5.41}, "Ni2": {"Vzz_1e21_V_per_m2": 1.99, "asymmetry": 0.13, "isotope": "61Ni", "quadrupole_coupling_size_MHz": 7.8, "highest_NQR_line_MHz": 3.91}, "Ni3": {"Vzz_1e21_V_per_m2": -1.71, "asymmetry": 0.37, "isotope": "61Ni", "quadrupole_coupling_size_MHz": 6.69, "highest_NQR_line_MHz": 3.42}, "Ni4": {"Vzz_1e21_V_per_m2": -4.07, "asymmetry": 0.34, "isotope": "61Ni", "quadrupole_coupling_size_MHz": 15.9, "highest_NQR_line_MHz": 8.13}, "Ni5": {"Vzz_1e21_V_per_m2": 2.95, "asymmetry": 0.33, "isotope": "61Ni", "quadrupole_coupling_size_MHz": 11.6, "highest_NQR_line_MHz": 5.89}, "Ni6": {"Vzz_1e21_V_per_m2": 2.95, "asymmetry": 0.44, "isotope": "61Ni", "quadrupole_coupling_size_MHz": 11.6, "highest_NQR_line_MHz": 5.96}, "Ni7": {"Vzz_1e21_V_per_m2": -1.67, "asymmetry": 0.46, "isotope": "61Ni", "quadrupole_coupling_size_MHz": 6.53, "highest_NQR_line_MHz": 3.37}, "B1": {"Vzz_1e21_V_per_m2": -0.61, "asymmetry": 0.12, "Vzz_axis": "at 30° to its shortest bond (to Ni)", "isotope": "11B", "quadrupole_coupling_size_MHz": 0.6, "highest_NQR_line_MHz": 0.301}, "B2": {"Vzz_1e21_V_per_m2": 0.52, "asymmetry": 1.0, "isotope": "11B", "quadrupole_coupling_size_MHz": 0.509, "highest_NQR_line_MHz": 0.294}, "B3": {"Vzz_1e21_V_per_m2": -0.24, "asymmetry": 0.31, "Vzz_axis": "at 89° to its shortest bond (to B)", "isotope": "11B", "quadrupole_coupling_size_MHz": 0.233, "highest_NQR_line_MHz": 0.118}}}, "structure": {"cell": {"a": 13.05, "b": 8.656, "c": 5.723, "beta": 91.45}, "sites": [["Dy", "2a", 0, 0, 0], ["Dy", "4i", 0.3741, 0, 0.6122], ["Ni", "2c", 0, 0, 0.5], ["Ni", "4i", 0.1624, 0, 0.7023], ["Ni", "4i", 0.1834, 0, 0.2702], ["Ni", "4i", 0.3781, 0, 0.1252], ["Ni", "8j", 0.0298, 0.2584, 0.6988], ["Ni", "8j", 0.1278, 0.2498, 0.074], ["Ni", "8j", 0.2184, 0.2636, 0.6984], ["B", "4g", 0, 0.3826, 0], ["B", "8j", 0.118, 0.182, 0.4302], ["B", "8j", 0.2457, 0.104, 0.9742]], "relaxed_in": "r²SCAN", "starting_structure": "a calculated one from the Materials Project"}, "ground_state": {"method": "r²SCAN", "program": "our DFT code", "energy_above_hull_meV_per_atom": 7, "magnetic_order_without_4f_moments": "none"}, "notes_on_the_results": {"notes": ["In 10²¹ V/m², Vzz comes out as +7.43 (asymmetry 0.77) at Dy1 and +12.4 (asymmetry 0.86) at Dy2. That isn't given as a value, since the 4f electrons are frozen as a round shell, which leaves out their own gradient.", "By Löwdin's projections, B1's p orbital along the axis of Vzz holds 1.02 electrons, and the two across it 0.91 each on average; B2's p orbital along the axis of Vzz holds 0.93 electrons, and the two across it 0.99 each on average; B3's p orbital along the axis of Vzz holds 1.00 electrons, and the two across it 0.91 each on average. These counts move charge from anions to cations, so they compare only between sites with like neighbours, and to about 0.03 electron. In our tests an imbalance of under 0.2 electron followed the gradient poorly.", "The gradient at Ni1, Ni2, Ni3, Ni4, Ni5, Ni6 and Ni7 is less sure than the known error says. In our repeats of gradients over 0.3 × 10²¹ V/m² that passed our other checks, our DFT code's and VASP's sizes differed by over a quarter at 17 of 48 sites of Ni and 12 of 44 of Ir, against 4% of all others.", "At Ni1, Ni2, Ni3, Ni4, Ni5, Ni6 and Ni7, a coarser mesh of k-points may change the gradient by up to a quarter, or by 0.04 × 10²¹ V/m² where it is small.", "Where the asymmetry is near 1, Vzz's sign and axis say little."]}, "run_times": {"this_property": ["Our DFT code, r²SCAN single point with electric field gradients, 2 runs (32 atoms): 46 s (189 k-points) and 84 s (320 k-points) on 16 vCPUs (AMD EPYC).", "Our DFT code, r²SCAN single point (32 atoms, 288 k-points): 2.8 min on 16 vCPUs (Intel Xeon).", "Together these used 79 vCPU-minutes."]}}